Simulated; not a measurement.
{"formula": "BaCu2S2", "space_group": "I4_1/amd", "property": "spin–orbit splittings at the band edges", "method": {"name": "r²SCAN with spin–orbit coupling", "program": "dft", "known_error": "In our tests on 11 semiconductors with no atom heavier than tellurium, r²SCAN's split-off energies were typically 5% under the measured ones (in Carrier and Wei, arXiv:cond-mat/0403409), while its gaps are usually too narrow, and its spin splittings have had only one test against measurement (Sakano et al., arXiv:1205.3005)."}, "notes": ["The bands, and so the gap, were made self-consistent with spin–orbit coupling, with no atom moved.", "The crystal has an inversion, which with time reversal keeps every level twofold, so no band's spins are split.", "Coordinates of k are in the reciprocal axes of the conventional cell.", "The remaining notes are on the crystal's structure and ground state.", "r²SCAN puts Cu's and Ag's filled d levels too high, so such a compound's gap is typically 0.6 to 1.1 eV too narrow, and can close."], "values": {"r²SCAN_gap_without_the_coupling_eV": 1.79, "r²SCAN_gap_with_the_coupling_eV": 1.79, "valence_top_at": "zone-boundary point k = (0, 0, 1)", "conduction_bottom_at": "Γ", "valence_spin_splitting_meV": 0, "valence_spin_splitting_coefficient_α_eV_Å": 0, "conduction_spin_splitting_meV": 0, "conduction_spin_splitting_coefficient_α_eV_Å": 0}, "measured": ["Measured on BaCu2S2 (phase not stated): band gap 2.3 eV."], "structure": {"origin_choice": 2, "cell": {"a": 6.396, "c": 12.222}, "sites": [["Ba", "4a", 0, 0.75, 0.125], ["Cu", "8d", 0, 0, 0.5], ["S", "8e", 0, 0.25, 0.1337]], "relaxed_in": "r²SCAN", "starting_structure": "a guess, made by putting other elements into another crystal's structure, and relaxing or resizing it with learned potentials"}, "ground_state": {"method": "r²SCAN", "program": "dft", "energy_above_hull_meV_per_atom": 49, "magnetic_order": "none"}, "notes_on_the_results": {"notes": ["Without the coupling, neither edge is a threefold level that lies clear of the other bands, so no split-off energy is given.", "The remaining notes are on the crystal's structure and ground state.", "The crystal lies 49 meV per atom above another structure of this formula, one from our own calculations in space group P2_1/c.", "Another structure of this formula, a measured one (COD 1521193) in space group Pnma, lies 39 meV per atom below the crystal."]}, "run_times": {"this_property": ["r²SCAN+SOC single point with band energies (10 atoms, 36 k-points, with a search for the band edges over many further k-points): 14 s on 16 vCPUs (Intel Xeon)."]}}